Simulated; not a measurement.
{"material": "Pt₃Zn on c-BN(001)", "family": "contacts to nitride semiconductors", "design": {"semiconductor": "c-BN", "face": "(001)", "contact": "Pt3Zn"}, "name": "Pt₃Zn on c-BN(001)", "semiconductor": "c-BN", "semiconductor_face": "(001)", "contact": "Pt3Zn", "contact_structure": "relaxed from COD 1522607", "contact_space_group": "Pm-3m", "spin": "none, so any magnetic order is left out", "terminating_element": null, "segregated_element": null, "method": "Periodic cells of alternating semiconductor and contact, each with two interfaces and its own orientation of the contact, which takes the strain. The learned potential PET-MAD chose each cell's endings and arrangement. Our DFT code then relaxed all but the semiconductor's middle in r²SCAN (PAW, 480 eV). A barrier joins r²SCAN's Fermi level to the bulk's HSE06 band edges through the electrostatic potential in that middle, with spin–orbit coupling in the valence edge. It and the interface energy are means of the cell's two interfaces. The interface energy is against the bulk semiconductor and the strained contact, whose strain energy is the learned potential's, at the chemical potentials given, which are in the middle of any range that is left free, and against the pure element for any added atoms. That with no reservoir has each cell at the potentials that favour it least, of those that the two crystals allow. A relaxation has settled once its forces are under 0.12 eV/Å and the next step promises under 0.03 eV, or once they are under 0.35 eV/Å and two steps have gained under 0.03 eV.", "check_against_measurements": {"summary": "This method failed its comparison with measurements on such contacts. Against published electron barriers of 13 contacts on GaN and AlN, it was 1.16 eV off (root mean square), though studies of n-type and p-type layers differ by more than that among themselves. Within one study, the difference between two contacts was 1.00 eV off, which is worse than the 0.42 eV of predicting none. AlGaN₂, BN, most compounds and interface energies are unchecked. That comparison came before the search was made to favour stoichiometric faces, and a rerun of most of its cases was still worse than predicting none. The calculated gaps of GaN and AlN are 3.15 and 5.61 eV, against a measured 3.43 (Liu et al., MRS Proceedings) and 6.02 (Physical Review B 82, 075208, 2010). So these values are this method's, and aren't known to be a real contact's.", "properties": {}}, "notes": ["with one cell, the barrier is that of the arrangement found, and another search could give a different one", "every interface is clean and at 0 K; the search lets the outer 3 to 4 Å of each crystal mix, which for a reactive metal can take up most or all of the contact, as that may be only 11 Å thick", "the search is short and can miss the lowest arrangement, and the barriers have no image lowering or band bending", "the k-mesh is shifted to leave out the zone's centre, so states at a band's very edge aren't sampled; a negative barrier means that the Fermi level lies in the band, and its size is rough", "VASP supplied the band edges' small steps from the k-mesh to the true extrema, and the spin–orbit shift", "in choosing the cells, any more or less N than a stoichiometric face has was priced at whichever end of the semiconductor's range of chemical potentials favours it least"], "electron_barrier_eV": 3.91, "hole_barrier_eV": 1.87, "hse06_band_gap_eV": 5.78, "interface_energy_J_per_m2": 4.18, "interface_energy_with_no_reservoir_J_per_m2": 4.8, "values_are": "means over the cells", "cells_without_a_result": 0, "barrier_standard_error_eV": 0.71, "barrier_standard_error_is": "from the difference between a cell's two interfaces", "chemical_potentials_against_the_elements_eV": {"B": -1.32, "N": -1.32, "Pt": -0.24, "Zn": -0.73}, "cells": [{"contact_face": "(100)", "contact_strains_percent": [3.7, 3.7], "area_angstrom2": 32.6, "formula": "B41N40Pt25Zn10", "electron_barrier_eV": 3.91, "hole_barrier_eV": 1.87, "interface_energy_J_per_m2": 4.18, "rough_electron_barriers_at_the_semiconductors_upper_and_lower_faces_from_the_field_in_its_middle_eV": [4.63, 3.2], "k_mesh": [6, 6, 1], "largest_force_eV_per_angstrom": 0.322, "relaxation_settled": true, "thickest_mixed_layer_angstrom": 0.0, "contact_atoms": 35, "contact_atoms_over_3.6_angstrom_from_the_semiconductors": 24, "structure_from_the_learned_potential": {"lattice_angstrom": [[2.555, 5.11, 0.0], [-5.11, 2.555, 0.0], [2.032, -1.672, 31.38]], "species": ["Pt", "Pt", "Pt", "Pt", "Zn", "Zn", "Pt", "Pt", "Pt", "Zn", "B", "B", "B", "N", "N", "N", "N", "N", "B", "B", "B", "B", "B", "N", "N", "N", "N", "N", "B", "B", "B", "B", "B", "N", "N", "N", "N", "N", "B", "B", "B", "B", "B", "N", "N", "N", "N", "N", "B", "B", "B", "B", "B", "N", "N", "N", "N", "N", "B", "B", "B", "B", "B", "N", "N", "N", "N", "N", "B", "B", "B", "B", "B", "N", "N", "N", "N", "N", "B", "B", "B", "B", "B", "N", "N", "N", "N", "N", "B", "B", "B", "Zn", "Pt", "Pt", "Pt", "Pt", "Pt", "Pt", "Zn", "Zn", "Pt", "Pt", "Pt", "Pt", "Zn", "Zn", "Pt", "Pt", "Pt", "Pt", "Pt", "Pt", "Zn", "Zn", "Pt", "Pt"], "cartesian_positions_angstrom": [[-1.396, 2.294, -11.441], [-3.948, 3.587, -11.338], [-0.082, 4.866, -11.3], [-2.647, 6.141, -11.154], [-1.896, 4.065, -9.73], [-0.894, 0.545, -9.642], [0.418, 2.777, -9.178], [-3.715, 2.292, -8.836], [-0.028, 5.078, -7.888], [-2.633, 5.217, -7.768], [0.091, 2.548, -7.175], [-4.983, 2.544, -7.138], [-2.752, 2.541, -7.062], [-0.007, 1.282, -6.385], [0.006, 3.729, -6.312], [-2.551, 3.765, -6.31], [-2.557, 1.327, -6.289], [-2.575, 6.498, -6.265], [-1.288, 3.82, -5.434], [1.286, 3.85, -5.41], [-1.289, 1.275, -5.408], [-1.304, 6.386, -5.4], [-3.798, 3.84, -5.396], [-1.285, 5.103, -4.53], [-3.826, 5.113, -4.52], [-1.269, 2.551, -4.508], [1.265, 5.116, -4.51], [-3.841, 2.566, -4.494], [-0.008, 5.112, -3.613], [-2.555, 2.556, -3.601], [-2.552, 5.108, -3.61], [-0.008, 0.003, -3.598], [0.006, 2.554, -3.606], [0.0, 6.387, -2.71], [-2.555, 3.832, -2.71], [-2.555, 6.387, -2.71], [0.0, 1.278, -2.71], [0.0, 3.832, -2.71], [1.278, 3.832, -1.807], [-1.278, 1.278, -1.807], [-1.278, 3.832, -1.807], [-1.278, 6.387, -1.807], [-3.832, 3.832, -1.807], [1.278, 5.11, -0.903], [-1.278, 2.555, -0.903], [-1.278, 5.11, -0.903], [-3.832, 2.555, -0.903], [-3.832, 5.11, -0.903], [-2.555, 5.11, 0.0], [0.0, 0.0, 0.0], [0.0, 2.555, 0.0], [0.0, 5.11, 0.0], [-2.555, 2.555, 0.0], [-2.555, 6.387, 0.903], [0.0, 1.278, 0.903], [0.0, 3.832, 0.903], [0.0, 6.387, 0.903], [-2.555, 3.832, 0.903], [-1.278, 3.832, 1.807], [-1.278, 6.387, 1.807], [-3.832, 3.832, 1.807], [1.278, 3.832, 1.807], [-1.278, 1.278, 1.807], [-1.278, 5.11, 2.71], [-3.832, 2.555, 2.71], [-3.832, 5.11, 2.71], [1.278, 5.11, 2.71], [-1.278, 2.555, 2.71], [0.001, 2.556, 3.601], [0.003, 5.116, 3.614], [-2.555, 2.56, 3.618], [-2.553, 5.105, 3.619], [-0.001, -0.005, 3.614], [-0.017, 1.276, 4.486], [0.016, 3.834, 4.487], [-2.552, 1.29, 4.52], [-2.555, 6.376, 4.518], [-2.552, 3.832, 4.519], [-3.854, 3.826, 5.415], [-1.252, 3.836, 5.416], [-1.286, 1.321, 5.421], [1.289, 3.793, 5.419], [-1.276, 6.385, 5.456], [-1.22, 2.578, 6.292], [-3.933, 2.559, 6.288], [-1.175, 5.102, 6.286], [1.219, 2.534, 6.289], [1.278, 5.112, 6.356], [-0.001, 2.56, 7.116], [-2.548, 7.631, 7.145], [-0.007, 5.15, 7.142], [-2.562, 3.843, 7.56], [-2.639, 6.208, 8.866], [-0.266, 3.877, 8.849], [0.247, 1.235, 8.856], [-2.484, 1.463, 8.856], [-2.552, 3.839, 10.548], [1.259, 5.103, 10.83], [-1.276, 6.367, 10.98], [0.002, 2.577, 11.049], [-4.444, 3.207, 12.641], [-0.667, 4.462, 12.71], [-1.938, 1.926, 12.65], [-3.169, 5.745, 12.67], [-1.276, 6.418, 14.53], [0.005, 2.533, 14.517], [-2.589, 3.81, 14.52], [1.31, 5.138, 14.519], [-4.474, 3.196, 16.428], [-0.637, 4.474, 16.304], [-1.911, 1.917, 16.386], [-3.194, 5.754, 16.348], [-1.252, 6.332, 18.203], [-0.01, 2.613, 18.221], [-2.482, 3.872, 18.21], [1.211, 5.067, 18.228]]}, "structure_relaxed_in_r2scan": {"lattice_angstrom": [[2.555, 5.11, 0.0], [-5.11, 2.555, 0.0], [2.091, -1.704, 31.194]], "species": ["Pt", "Pt", "Pt", "Pt", "Zn", "Zn", "Pt", "Pt", "Pt", "Zn", "B", "B", "B", "N", "N", "N", "N", "N", "B", "B", "B", "B", "B", "N", "N", "N", "N", "N", "B", "B", "B", "B", "B", "N", "N", "N", "N", "N", "B", "B", "B", "B", "B", "N", "N", "N", "N", "N", "B", "B", "B", "B", "B", "N", "N", "N", "N", "N", "B", "B", "B", "B", "B", "N", "N", "N", "N", "N", "B", "B", "B", "B", "B", "N", "N", "N", "N", "N", "B", "B", "B", "B", "B", "N", "N", "N", "N", "N", "B", "B", "B", "Zn", "Pt", "Pt", "Pt", "Pt", "Pt", "Pt", "Zn", "Zn", "Pt", "Pt", "Pt", "Pt", "Zn", "Zn", "Pt", "Pt", "Pt", "Pt", "Pt", "Pt", "Zn", "Zn", "Pt", "Pt"], "cartesian_positions_angstrom": [[-1.455, 2.301, -11.42], [-4.017, 3.605, -11.312], [-0.13, 4.891, -11.276], [-2.686, 6.173, -11.102], [-1.953, 4.073, -9.76], [-0.913, 0.568, -9.656], [0.391, 2.805, -9.187], [-3.725, 2.272, -8.855], [-0.042, 5.072, -7.88], [-2.629, 5.215, -7.774], [0.105, 2.554, -7.184], [-4.981, 2.544, -7.143], [-2.753, 2.534, -7.071], [-0.012, 1.285, -6.386], [0.016, 3.724, -6.308], [-2.554, 3.763, -6.323], [-2.552, 1.33, -6.298], [-2.569, 6.492, -6.27], [-1.293, 3.805, -5.439], [1.295, 3.849, -5.409], [-1.292, 1.285, -5.416], [-1.295, 6.383, -5.412], [-3.8, 3.84, -5.406], [-1.288, 5.099, -4.534], [-3.825, 5.104, -4.516], [-1.268, 2.546, -4.509], [1.267, 5.126, -4.515], [-3.832, 2.565, -4.499], [-0.006, 5.112, -3.617], [-2.553, 2.555, -3.601], [-2.555, 5.106, -3.609], [-0.0, 0.003, -3.605], [-0.001, 2.553, -3.607], [0.0, 6.387, -2.71], [-2.555, 3.832, -2.71], [-2.555, 6.387, -2.71], [0.0, 1.278, -2.71], [0.0, 3.832, -2.71], [1.278, 3.832, -1.807], [-1.278, 1.278, -1.807], [-1.278, 3.832, -1.807], [-1.278, 6.387, -1.807], [-3.832, 3.832, -1.807], [1.278, 5.11, -0.903], [-1.278, 2.555, -0.903], [-1.278, 5.11, -0.903], [-3.832, 2.555, -0.903], [-3.832, 5.11, -0.903], [-2.555, 5.11, 0.0], [0.0, 0.0, 0.0], [0.0, 2.555, 0.0], [0.0, 5.11, 0.0], [-2.555, 2.555, 0.0], [-2.555, 6.387, 0.903], [0.0, 1.278, 0.903], [0.0, 3.832, 0.903], [0.0, 6.387, 0.903], [-2.555, 3.832, 0.903], [-1.278, 3.832, 1.807], [-1.278, 6.387, 1.807], [-3.832, 3.832, 1.807], [1.278, 3.832, 1.807], [-1.278, 1.278, 1.807], [-1.278, 5.11, 2.71], [-3.832, 2.555, 2.71], [-3.832, 5.11, 2.71], [1.278, 5.11, 2.71], [-1.278, 2.555, 2.71], [-0.0, 2.558, 3.61], [0.006, 5.119, 3.62], [-2.554, 2.555, 3.63], [-2.556, 5.106, 3.632], [-0.007, -0.003, 3.623], [-0.023, 1.28, 4.499], [0.018, 3.839, 4.496], [-2.558, 1.288, 4.534], [-2.558, 6.378, 4.532], [-2.55, 3.83, 4.532], [-3.863, 3.826, 5.424], [-1.244, 3.841, 5.433], [-1.292, 1.324, 5.436], [1.286, 3.802, 5.435], [-1.28, 6.382, 5.474], [-1.221, 2.582, 6.333], [-3.934, 2.56, 6.317], [-1.182, 5.104, 6.328], [1.227, 2.534, 6.32], [1.276, 5.118, 6.372], [0.006, 2.559, 7.127], [-2.55, 7.621, 7.154], [-0.006, 5.158, 7.157], [-2.563, 3.826, 7.601], [-2.63, 6.218, 8.835], [-0.232, 3.882, 8.86], [0.218, 1.231, 8.864], [-2.484, 1.448, 8.845], [-2.552, 3.831, 10.471], [1.274, 5.093, 10.827], [-1.275, 6.352, 10.994], [0.001, 2.577, 11.076], [-4.436, 3.204, 12.606], [-0.664, 4.459, 12.686], [-1.936, 1.924, 12.621], [-3.163, 5.732, 12.642], [-1.274, 6.416, 14.482], [0.009, 2.527, 14.481], [-2.577, 3.804, 14.451], [1.305, 5.128, 14.437], [-4.468, 3.191, 16.332], [-0.636, 4.477, 16.229], [-1.911, 1.916, 16.311], [-3.179, 5.753, 16.269], [-1.254, 6.325, 18.072], [0.004, 2.596, 18.092], [-2.474, 3.868, 18.114], [1.212, 5.058, 18.115]]}}], "notes_on_the_results": {"notes": ["the search could add or remove atoms at the chemical potentials given, as if from a reservoir, and the interface energy includes what that gained; had the two crystals been their only source, with pure elements left over, the same cells would give 4.80 J/m², or less if those elements reacted in turn"]}, "run_times": ["structure search with the learned potential PET-MAD (116 atoms): 814 s on 16 vCPUs (AMD EPYC).", "r²SCAN relaxation in our DFT code (116 atoms): 81 s on 16 vCPUs (AMD EPYC).", "r²SCAN single point in our DFT code (116 atoms): 510 s on 16 vCPUs (AMD EPYC)."]}